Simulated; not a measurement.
{"formula": "CaMgAgGa", "space_group": "F-43m", "property": "optical response and colour of a metal", "method": {"name": "r²SCAN", "program": "dft", "known_error": "In our tests on 21 metals, its reflectance near 633 nm missed the measured one by 4 percentage points in the median, but by 19 to 28 in copper, TiN and AuAl₂, and in an earlier test by 38 in VN."}, "notes": ["The spectrum is that of independent particles, without local fields or spin–orbit coupling. The free electrons' damping isn't calculated, but taken as 0.1 eV. The transitions between bands are smeared by 0.1 eV, and their lifetimes, which would smooth peaks and dips, are left out.", "A reflectance is a flat surface's at normal incidence, and the colour is that of its mirror reflection in daylight. They and ε are means over polarisations. The film is free-standing and has that mean ε, and the sunlight is AM1.5G. The sphere is far smaller than the wavelength, and a value for a range is a mean over photon energy.", "r²SCAN puts the filled d bands of Ag too high, so any transitions from them begin too low, in a true metal by some tenths of an eV.", "The lowest plasmon is taken as the first energy at which ε₁ rises through zero with an ε₂ under 2, or under 5 if that zero is sharp. The strongest peak of energy loss can lie far higher. Over 8 eV ε₁ often grazes zero, so the plasmon can be many eV wide, and another zero could have counted. Its energy hasn't been tested against measurement."], "structure": {"cell": {"a": 6.97}, "sites": [["Ca", "4a", 0, 0, 0], ["Mg", "4b", 0.5, 0.5, 0.5], ["Ag", "4c", 0.25, 0.25, 0.25], ["Ga", "4d", 0.75, 0.75, 0.75]], "relaxed_in": "r²SCAN", "starting_structure": "a calculated one from the Alexandria database"}, "values": {"unscreened_plasma_energy_of_free_electrons_eV": 5.76, "lowest_plasmon_eV": 12.1, "interband_onset_eV": null, "reflectance_percent": {"450 nm": 64, "550 nm": 73, "633 nm": 73, "650 nm": 73}, "permittivity_at_633_nm": {"ε1": -15, "ε2": 14}, "interband_ε2": {"0.5 eV": 8.1, "0.75 eV": 52, "1 eV": 51, "1.25 eV": 37, "1.5 eV": 27, "2 eV": 14, "3 eV": 6.0, "5 eV": 5.0}, "plasmonic_quality_−ε1/ε2_at_633_nm": 1.0, "colour_CIELAB": {"L*": 88, "a*": -3, "b*": 7, "C*": 8}, "sunlight_absorbed_by_an_opaque_piece_percent": 28, "daylight_through_a_10_nm_film_percent": 31, "absorption_of_a_small_sphere_in_water_um2_per_um3": {"400 to 700 nm": 25, "700 to 1350 nm": 3.3}, "mean_interband_ε2_from_800_to_2500_nm": 39}, "ground_state": {"method": "r²SCAN", "program": "dft", "energy_above_hull_meV_per_atom": 86, "magnetic_order": "none"}, "notes_on_the_results": {"notes": ["With the transitions between bands, the lowest plasmon lies at 12.10 eV, where the mean ε₁ rises through zero and ε₂, with the free electrons' part, is 0.38.", "Up to 8 eV, the mean ε₂ of the transitions between bands has local peaks of 58 at 0.9 eV and 5.8 at 4.8 eV. It is already over 1 at 0.3 eV, the lowest energy that is looked at, so no onset is given. A clear window, in which it stays under 1 just above the plasmon, is looked for only where the plasmon lies under 5 eV.", "Between 0.5 and 5 eV, a small sphere of it in water absorbs with its most prominent peak at 4.36 eV, where its cross-section for each volume is 100 μm² per μm³ and ε is −2.7 + 4.5i. The sphere's plasmon needs ε₁ near −3.5 and a small ε₂."]}, "run_times": {"this_property": ["r²SCAN single point with independent-particle optics (4 atoms, 9×9×9 k-mesh, 57 bands, k·p interpolation between the k-points): 26 s on 4 vCPUs (AMD EPYC)."]}}